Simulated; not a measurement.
{"formula": "C2H4K2N8O2", "space_group": "P2_1/c", "property": "lattice thermal conductivity", "of": {"temperature_K": 600}, "method": {"name": "the phonons' Boltzmann equation with three-phonon, four-phonon and isotope scattering, and wave-like tunnelling between branches, on forces from r²SCAN+rVV10", "program": "The DFT code, phono3py 4.13 and FourPhonon 1.3, with our own scripts for the force constants", "known_error": "In our tests near 300 K, some in PBEsol, crystals that were too anharmonic for this method or had imaginary modes came out at 0.3 to 4 times the measured value."}, "notes": ["The crystal is taken as perfectly ordered, and any mixing of its elements on one kind of site, as in a solid solution, would usually lower the conductivity, and greatly if their masses differ widely.", "An element's sites are numbered in the order in which the structure lists them.", "Wavevectors q are in the reciprocal axes of the conventional cell.", "The remaining notes are on the crystal's structure and ground state.", "The gap in r²SCAN+rVV10 is typically 20 to 30% too narrow, by our tests."], "caution": "Some of these results are doubtful; see the notes after them.", "values": {"conductivity_W_per_m_K": null}, "structure": {"cell": {"a": 3.773, "b": 11.276, "c": 9.631, "beta": 92.49}, "sites": [["K", "4e", 0.2409, 0.0961, 0.1674], ["C", "4e", 0.0831, 0.5574, 0.9948], ["O", "4e", 0.2755, 0.0802, 0.8749], ["N", "4e", 0.1129, 0.6171, 0.8758], ["N", "4e", 0.2267, 0.6176, 0.1031], ["N", "4e", 0.2798, 0.7175, 0.9124], ["N", "4e", 0.3458, 0.7174, 0.0474], ["H", "4e", 0.1391, 0.0989, 0.7881], ["H", "4e", 0.4229, 0.1515, 0.8904]], "relaxed_in": "r²SCAN+rVV10", "starting_structure": "a calculated one from the Materials Cloud three-dimensional crystals database, as copied in the data set Massive Atomic Diversity"}, "ground_state": {"method": "r²SCAN+rVV10", "program": "dft", "energy_above_hull_meV_per_atom": 174, "magnetic_order": "none"}, "notes_on_the_results": {"notes": ["The conductivity isn't settled, since the calculation gives its phonons a mean width of 36.9% of their frequencies, counting none as over 100%, which is too wide for the method, whose limit is 8%. That width may be the method's error, since the crystal has stiff bonds, with phonons up to 3373 cm⁻¹, and where such bonds swing, as in a molecular ion, this method can overstate four-phonon scattering. Without four-phonon scattering, whose calculated rates are unsure once they are so high, the mean width would be 5.0%. The fitted force constants give no imaginary phonon.", "The solution itself came to 1.53 W/(m K), as a mean over directions. That and the figures below may be far off, and count as no values. In our tests, crystals that were too anharmonic mostly came out at 0.4 to 0.9 times their measured conductivities, but CuI at 4 times. The force constants were fitted to the forces in 70 randomly displaced supercells, with Born charges found by perturbation theory with r²SCAN.", "By direction, the solution came to 1.07 W/(m K) along a, 1.67 along b and 1.78 along c, and its principal values are 0.69, 1.67 and 2.23. The lowest lies 30° from a.", "The heat capacity is 2.63 MJ/(m³ K). In displacements as large as classical thermal motion's, the cubic forces are 17% of the harmonic ones. The strongest bonds set that figure, which says little of a loosely held atom. Over all the modes, most of which carry little heat, the phonons' widths are on average 36.9% of their frequencies, and would be 5.0% without four-phonon scattering. Four-phonon collisions make 56% of the scattering of those that carry the heat.", "Half of the heat is carried by phonons below 39 cm⁻¹, and nine tenths below 94, in a spectrum that reaches 3373 and whose widest gap runs from 1729 to 3298. Half is carried by free paths of over 1.6 nm, in modes that hold 0.59% of the heat capacity. Half is carried by phonons that are faster than 2.2 km/s, and half by those that live longer than 0.71 ps. These medians follow whichever modes still carry the heat, so more scattering can raise them. Those figures are of the mean over directions. In the worst one, half of the heat is carried by modes that hold 0.28% of the heat capacity, and the carriers' velocities have a median component that way of 1.6 km/s, and their lifetimes a median of 0.93 ps. In the best, those are 0.23%, 1.7 km/s and 0.75 ps.", "By frequency, in steps of 20 cm⁻¹ from zero, the shares of the heat are 7, 46, 20, 13, 5, 2 and 2%, with 5% above 140. By branch, counted from the lowest at each wavevector, the first 6 carry 30, 21, 22, 6, 3 and 2%, and the other 102 together 16%.", "These are the 8 modes with the largest shares of the heat on this mesh of 165 wavevectors, each with its number of equivalent wavevectors, its frequency, speed and lifetime, and their joint share: branch 3 at q = (1/11, 0, 0), ×2, 31 cm⁻¹, 3.8 km/s, 3.3 ps, 7.8%; branch 1 at q = (1/11, 0, 0), ×2, 16 cm⁻¹, 2.4 km/s, 5.8 ps, 5.1%; branch 3 at q = (0, 0, 1/5), ×2, 36 cm⁻¹, 5.0 km/s, 1.3 ps, 4.2%; branch 1 at q = (1/11, 1/3, 0), ×4, 25 cm⁻¹, 2.6 km/s, 1.7 ps, 3.5%; branch 2 at q = (1/11, 0, 0), ×2, 26 cm⁻¹, 3.1 km/s, 1.9 ps, 3.0%; branch 3 at q = (1/11, 0, −1/5), ×2, 39 cm⁻¹, 3.8 km/s, 1.4 ps, 2.7%; branch 1 at q = (0, 1/3, 0), ×2, 21 cm⁻¹, 2.2 km/s, 2.4 ps, 2.5%; branch 2 at q = (1/11, 0, −1/5), ×2, 28 cm⁻¹, 2.8 km/s, 2.0 ps, 2.1%. The modes nearest Γ also stand for the longer waves that the mesh misses, so their shares, and those of the lowest frequencies, depend on the mesh. The four-phonon rates are sampled at random, so the lifetime and share of a mode that is scattered mostly that way can be far off.", "It would be 18% higher without four-phonon scattering, the same with one isotope of each element, and the same by relaxation times. Tunnelling between modes gives 91% of it, or 1.4 W/(m K), which is left out of the shares of the heat above. In grains of 100 nm, whose walls scatter every phonon, it is 1.52 W/(m K), or 99% as much. That includes 1.4 W/(m K) of tunnelling, which was calculated again with the walls' scattering added to the modes' widths. Of the heat in those grains, tunnelling aside, half is carried below 39 cm⁻¹ and nine tenths below 97, and the lowest three branches carry 72%. With tunnelling, the conductivity within such a grain is 1.06 W/(m K) along a, 1.66 along b and 1.78 along c. Tunnelling isn't calculated again for the mean values without four-phonon scattering and with one isotope of each element, but is held at 1.4 W/(m K).", "By the fitted force constants, the lowest optical mode at Γ is 59 cm⁻¹, moving the atoms mostly along a, with 51% of its kinetic energy on N (24% on N1 and 16% on N3) and 37% on K; and the lowest mode of the waves that double the cell, at q = (0, 0, 1/2), is 30 cm⁻¹, with 43% of its kinetic energy on N (13% on N1 and 11% on N2), 34% on K and 14% on O. Under 40 cm⁻¹ the fit can be off by tens of cm⁻¹, and can hide a weak instability. A mode can be low because its atoms are heavy, so these shares needn't show which atom is held most loosely.", "At 600 K its phonons are strongly damped. Heat then also shifts their frequencies, which is left out, and can change the value by a third or more. The widths and the four-phonon share may be too high, and the conductivity too low, since the crystal has stiff bonds, with phonons up to 3373 cm⁻¹, and where such bonds swing, as in a molecular ion, this method can overstate four-phonon scattering. Hydrogen's zero-point motion is large, and its effect on the force constants is left out. In our test, r²SCAN gave LiH 1.5 times its measured conductivity, and NaH 3 times a pressed pellet's.", "In its harmonic spectrum, by frozen waves, a mode at Γ or on the zone's boundary is too soft, beside the calculation's noise, to be sure of its frequency or that it's real."]}, "run_times": {"this_property": ["Drawing of randomly displaced supercells: 3 s on 4 vCPUs (AMD EPYC).", "r²SCAN+rVV10 single point, 74 runs: from 7 s (108 atoms, 4 k-points) to 42 s (180 atoms, 2×2×2 k-mesh) on 16 vCPUs, summing to 19 min.", "r²SCAN DFPT permittivity and Born charges with their ground state (36 atoms, 24 k-points, further k-points of its own for the field's response): 17 s on 16 vCPUs (Intel Xeon).", "phono3py and FourPhonon, phonon Boltzmann transport with three-phonon scattering and randomly sampled four-phonon processes, after a fit of force constants to given forces (36 atoms, 165 three-phonon q-points): 10 min on 16 vCPUs (AMD EPYC).", "Together these used 7.9 vCPU-hours."]}}